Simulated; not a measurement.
{"formula": "Zr2GaC", "space_group": "R3m", "property": "relaxed structure and formation energy", "method": {"name": "r²SCAN", "program": "dft", "known_error": "On alloys and other crystals with few anions or none in our tests, it missed measured formation enthalpies by 0.05 eV per atom and volumes by 1.5% on average. Its competing phases and elements may have used any of our builds. Put on one zero, their energies agreed within 0.13 meV per atom in nine of ten, but about one magnetic run in fifty ended in another state."}, "notes": ["A learned potential took the relaxation's first steps, and DFT finished it. No distortion of lower symmetry was looked for, except any that an order of spins or orbitals brings, so the crystal may be unstable against one.", "The hull is built from a list of measured and predicted phases of these elements, in the same method. Most of those were relaxed by a learned potential and then loosely by DFT, which in a few left the potential's cell as it was.", "In our tests the cohesive energies of 22 transition metals missed by 0.4 eV per atom on average, and a compound carries its elements' errors in proportion.", "The states at the Fermi level are averaged over about 0.1 eV.", "A label such as Zr1 counts that element's sites, in the structure's order.", "The formation energy is relative to ω-Zr (lower in r²SCAN than its usual form), α-Ga and graphite."], "structure": {"cell": {"a": 3.317, "c": 21.455}, "sites": [["Zr", "3a", 0, 0, 0], ["Zr", "3a", 0, 0, 0.2152], ["Ga", "3a", 0, 0, 0.441], ["C", "3a", 0, 0, 0.6091]], "relaxed_in": "r²SCAN", "before_relaxation": {"source": "a calculated one from the Alexandria database", "space_group": "R3m", "cell": {"a": 3.328, "c": 21.622}, "sites": [["Zr", "3a", 0, 0, 0], ["Zr", "3a", 0, 0, 0.216], ["Ga", "3a", 0, 0, 0.4413], ["C", "3a", 0, 0, 0.6093]]}}, "values": {"formation_energy_eV_per_atom": -0.798, "energy_above_hull_meV_per_atom": 71, "cohesive_energy_eV_per_atom": 6.26, "band_gap_eV": 0.0, "states_at_fermi_level_per_eV_per_atom": 0.28, "unenhanced_sommerfeld_coefficient_mJ_per_K2_per_mol_of_atoms": 0.67, "density_g_per_cm3": 6.44, "volume_Å3_per_atom": 17.04, "magnetic_order": "none", "dimensions_of_bonding": 3, "is_polar": true, "nearest_neighbours_Å": {"Zr–C": 2.28, "Zr–Ga": 3.0}, "neighbours": {"Zr1": "3 C at 2.28 Å, 3 Ga at 3.00 Å and 9 Zr (3 at 3.18 and 6 at 3.32 Å)", "Zr2": "3 C at 2.31 Å, 3 Ga at 3.00 Å and 9 Zr (3 at 3.18 and 6 at 3.32 Å)", "Ga": "6 Zr at 3.00 Å and 6 Ga at 3.32 Å", "C": "6 Zr (3 at 2.28 and 3 at 2.31 Å) [CZr₆ octahedron]"}, "lowest_mixture_of_other_formulas": [{"formula": "Zr4GaC3", "space_group": "P6_3/mmc", "share_of_atoms": 0.667, "formation_energy_eV_per_atom": -0.941, "structure_is_from": "OQMD"}, {"formula": "ZrGa", "space_group": "I4_1/amd", "share_of_atoms": 0.333, "formation_energy_eV_per_atom": -0.724, "structure_is_from": "the Materials Project"}], "energy_above_that_mixture_meV_per_atom": 71}, "notes_on_the_results": {"notes": ["Through its 3 C, each Zr shares edges with 3 Zr, and corners with 9 Zr (Zr–C–Zr 92 to 179°). That count leaves out Ga.", "Another structure of this formula, one built by analogy in space group P6_3/mmc, lies 33 meV per atom below the crystal. That structure has a formation energy of −0.831 eV per atom and 17.0 Å³ per atom, and is listed with 8 atoms in its primitive cell. On its own mesh of k-points, that structure's gap is zero in r²SCAN.", "No lower state came from starting with parallel or opposed spins."]}, "run_times": {"relaxation_and_ground_state": ["The learned potential PET-MAD, first guess at the structure, which DFT may not use (4 atoms): 16 s on 4 vCPUs (AMD EPYC).", "r²SCAN single point, 7 runs: from 8 s (4 atoms, 196 k-points, spin-polarised) to 14 s (8 atoms, 289 k-points, spin-polarised, light settings) on 4 vCPUs (AMD EPYC), summing to 75 s.", "r²SCAN single point, 2 runs (8 atoms, 392 k-points, spin-polarised, light settings): 13 to 14 s each on 16 vCPUs (AMD EPYC).", "r²SCAN relaxation (4 atoms, 722 k-points, 5 steps): 15 s on 4 vCPUs (AMD EPYC).", "r²SCAN relaxation (4 atoms, 3,200 k-points, 4 steps): 12 s on 16 vCPUs (AMD EPYC).", "r²SCAN single point with band energies (4 atoms, 722 k-points, bands at 319 k-points): 20 s on 4 vCPUs (AMD EPYC).", "Together these used 19 vCPU-minutes."]}}